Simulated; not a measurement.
{"formula": "Ca3ZnIn", "space_group": "Cmcm", "property": "orbital make-up of the electronic states", "method": {"name": "r²SCAN, with Löwdin's projections of the states", "program": "our DFT code", "known_error": "In our tests on 61 crystals, our DFT code and VASP agreed within 0.05 eV on a centre and 1 point on a share nine times in ten, but another choice of orbitals often changes a share by 10 to 60% of itself, and typically moves a centre by 0.1 eV, or by 0.3 for an early metal's d and 0.7 for a metal's p."}, "notes": ["Our DFT code projects the states on free atoms' orbitals, made orthogonal by Löwdin's method, and our own script averages over energy, so counts and shares are approximate.", "A shell's centre is the mean energy of the middle 80% of its filled states, over all its element's atoms, and its marks are the means around their 10% and 90% points. Its count includes its share of the bonds, so a formally empty shell has one too.", "In our tests against measurement (in arXiv:1505.05245 and arXiv:2007.11150), r²SCAN put the d states of Zn and Cd 1.6 to 3.2 eV too high.", "Energies are from the Fermi level, and states are counted down to −17 eV. A shell may have gaps between its marks, so its centre is a mean and needn't be a level. Weight in a distant band can pull a mark far out, and the centre too.", "Densities of states are of both spins, and are converged to about 5%, except beside narrow peaks and in dips. Those at the Fermi level are averaged over about 0.1 eV, so beside a steep edge they take in its tail.", "The rest of the states lies in shells that aren't named, such as most elements' outer s, or in no orbital, as between the atoms. Most metals' empty p shells aren't projected on, so their neighbours' counts and shares take in part of that weight.", "The empty d shell of Ca is projected on for the shares, and not for the counts.", "The d shell of Ca is wide enough to take in part of the neighbours' states, so its weight at the Fermi level can be too high.", "These states are calculated without spin–orbit coupling, which would split In 5p."], "values": {"filled_shells": {"Zn 3d": {"electrons_per_atom": 10.0, "centre_eV": -7.14, "lower_mark_eV": -7.2, "upper_mark_eV": -7.1}, "In 5s": {"electrons_per_atom": 1.6, "centre_eV": -5.26, "lower_mark_eV": -6.3, "upper_mark_eV": -2.8}, "In 5p": {"electrons_per_atom": 3.7, "centre_eV": -1.21, "lower_mark_eV": -3.3, "upper_mark_eV": -0.3}}, "states_at_the_fermi_level_per_eV_per_atom": 0.58, "mean_states_per_eV_per_atom_in_ranges_from_the_fermi_level": {"−1.5 to 0 eV": 0.66, "−0.3 to 0 eV": 0.67, "0 to 0.3 eV": 0.43, "0 to 1.5 eV": 0.64}, "shares_at_the_fermi_level_percent": {"Ca 3d": 49, "In 5p": 26, "the rest": 24}, "states_at_the_fermi_level_per_eV_per_atom_of_its_element": {"Ca 3d": 0.47, "Zn 3d": 0.007, "In 5s": 0.014, "In 5p": 0.76}}, "structure": {"cell": {"a": 5.37, "b": 20.611, "c": 5.375}, "sites": [["Ca", "4c", 0, 0.0722, 0.25], ["Ca", "4c", 0, 0.2496, 0.25], ["Ca", "4c", 0, 0.4269, 0.25], ["Zn", "4c", 0, 0.6575, 0.25], ["In", "4c", 0, 0.8412, 0.25]], "relaxed_in": "r²SCAN", "starting_structure": "a calculated one from the Alexandria database"}, "ground_state": {"method": "r²SCAN", "program": "our DFT code", "energy_above_hull_meV_per_atom": 54, "magnetic_order": "none"}, "notes_on_the_results": {"notes": ["Within 1.5 eV of the Fermi level the density of states, per eV and atom and averaged over about 0.1 eV, is highest (0.97) at +1.35 eV. Within 1.5 eV of the Fermi level it is lowest (0.31) at +0.35 eV."]}, "run_times": {"this_property": ["Our DFT code, r²SCAN single point with density of states, 2 runs (10 atoms, 7×7×7 k-mesh, 2,028-point k-mesh for the density of states): 34 to 41 s each on 16 vCPUs (AMD EPYC).", "Of these, the runs added for the analysis of the shells (methods run: r²SCAN) used 9.1 vCPU-minutes.", "Of these, the runs added for the analysis of the Fermi level (methods run: r²SCAN) used 11 vCPU-minutes.", "A calculation may also rest on runs that weren't added for it."]}}